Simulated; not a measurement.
{"formula": "CaZr2Zn3", "space_group": "P4/mmm", "property": "orbital make-up of the electronic states", "method": {"name": "r²SCAN, with Löwdin's projections of the states", "program": "our DFT code", "known_error": "In our tests on 61 crystals, our DFT code and VASP agreed within 0.05 eV on a centre and 1 point on a share nine times in ten, but another choice of orbitals often changes a share by 10 to 60% of itself, and typically moves a centre by 0.1 eV, or by 0.3 for an early metal's d and 0.7 for a metal's p."}, "notes": ["Our DFT code projects the states on free atoms' orbitals, made orthogonal by Löwdin's method, and our own script averages over energy, so counts and shares are approximate.", "A shell's centre is the mean energy of the middle 80% of its filled states, over all its element's atoms, and its marks are the means around their 10% and 90% points. Its count includes its share of the bonds, so a formally empty shell has one too.", "In our tests against measurement (in arXiv:1505.05245 and arXiv:2007.11150), r²SCAN put the d states of Zn and Cd 1.6 to 3.2 eV too high.", "Energies are from the Fermi level, and states are counted down to −17 eV. A shell may have gaps between its marks, so its centre is a mean and needn't be a level. Weight in a distant band can pull a mark far out, and the centre too.", "Densities of states are of both spins, and are converged to about 5%, except beside narrow peaks and in dips. Those at the Fermi level are averaged over about 0.1 eV, so beside a steep edge they take in its tail.", "The rest of the states lies in shells that aren't named, such as most elements' outer s, or in no orbital, as between the atoms. Most metals' empty p shells aren't projected on, so their neighbours' counts and shares take in part of that weight.", "The empty d shell of Ca is projected on for the shares, and not for the counts.", "The d shell of Ca is wide enough to take in part of the neighbours' states, so its weight at the Fermi level can be too high."], "structure": {"cell": {"a": 3.417, "c": 10.263}, "sites": [["Ca", "1a", 0, 0, 0], ["Zr", "2g", 0, 0, 0.3407], ["Zn", "1d", 0.5, 0.5, 0.5], ["Zn", "2h", 0.5, 0.5, 0.1972]], "relaxed_in": "r²SCAN", "starting_structure": "a calculated one from the Alexandria database"}, "values": {"filled_shells": {"Zr 4d": {"electrons_per_atom": 3.6, "centre_eV": -1.69, "lower_mark_eV": -4.9, "upper_mark_eV": -0.4}, "Zn 3d": {"electrons_per_atom": 9.9, "centre_eV": -7.3, "lower_mark_eV": -7.5, "upper_mark_eV": -7.1}}, "states_at_the_fermi_level_per_eV_per_atom": 0.34, "mean_states_per_eV_per_atom_in_ranges_from_the_fermi_level": {"−1.5 to 0 eV": 0.71, "−0.3 to 0 eV": 0.42, "0 to 0.3 eV": 0.49, "0 to 1.5 eV": 0.62}, "shares_at_the_fermi_level_percent": {"Zr 4d": 53, "Ca 3d": 19, "Zn 3d": 1, "the rest": 26}, "states_at_the_fermi_level_per_eV_per_atom_of_its_element": {"Ca 3d": 0.4, "Zr 4d": 0.55, "Zn 3d": 0.008}}, "ground_state": {"method": "r²SCAN", "program": "our DFT code", "energy_above_hull_meV_per_atom": 36, "magnetic_order": "none"}, "notes_on_the_results": {"notes": ["Within 1.5 eV of the Fermi level the density of states, per eV and atom and averaged over about 0.1 eV, is highest (1.04) at −0.45 eV. It stays above half of that from −1.93 to −0.23 eV, which reaches beyond those 1.5 eV. Within 1.5 eV of the Fermi level it is lowest (0.32) at −0.05 eV."]}, "run_times": {"this_property": ["Our DFT code, r²SCAN single point with density of states, 2 runs (6 atoms, 400 k-points, 2,527-point k-mesh for the density of states): 30 s each on 4 vCPUs.", "Of these, the runs added for the analysis of the shells (methods run: r²SCAN) used 2.0 vCPU-minutes.", "Of these, the runs added for the analysis of the Fermi level (methods run: r²SCAN) used 2.0 vCPU-minutes.", "A calculation may also rest on runs that weren't added for it."]}}